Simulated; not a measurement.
{"material": "amorphous Zr₀.₆Si₀.₄O₂ on GaN", "family": "amorphous insulators on GaN and silicon carbide", "design": {"channel": "GaN", "host": "Zr", "guest": "Si", "share": 0.4, "nitrogen": 0}, "what": "one periodic stack of amorphous Zr₀.₆Si₀.₄O₂ and GaN(0001), with two interfaces", "formula": "Ga120Zr22H18N120O83Si15", "method": "Quenched from the melt with the learned potential PET-MAD, and partly relaxed in r²SCAN with the channel's inner planes held. The barriers use this stack's line-up, HSE06 edges for the channel, and dielectric-dependent PBE0 edges for the vibrating glass. The channel is two mirrored halves, whose backs are capped with hydrogen and face each other across a gap.", "check_against_measurements": {"summary": "Barriers for holes were compared with 18 photoemission values from three groups, mostly of simple oxides on GaN. A change of insulator within one group's values was 0.63 eV off, against 1.03 eV for predicting no change, but among the metal oxides alone it was hardly better than predicting no change. Barriers for electrons failed the same check (1.6 eV off, no better than no change), and oxynitrides, the interface's own dipole and the other properties are unchecked.", "properties": {"barrier for holes": {"bar": "missed, with an error in a change of 0.63 eV, where 0.5 was allowed and predicting no change gives 1.03", "least_change_taken_as_resolved": "0.65 eV"}}, "failed": {"barrier for electrons": "an error in a change of 1.63 eV, against a bar of 0.50 and 1.60 for predicting no change"}}, "caveats": ["The hybrid's gaps of these glasses can miss those of real films by about 2 eV either way. Silica's is 9.9 eV against a measured 8.9 (Afanas'ev and Stesmans, 2000), and MgO's barriers on GaN are 2.3 eV for holes and 0.1 for electrons, against a measured 1.2 and 2.8 (Supardan and colleagues, 2019)."], "caution": "Some of these results are doubtful; see the notes after them.", "against_photoemission": "This very pair wasn't compared. In the check's ZrO₂ on GaN, the insulator's conduction edge over the channel's valence edge is 0.32 eV below one group's measured value, and the barrier for holes is 0.75 eV above one group's measured value. This design may miss by another amount.", "quench_ps": 13.8, "barriers_ev": {"electrons": 2.001, "holes": 1.57}, "r2scan_gap_at_one_k_point_ev": 2.353, "largest_force_left_ev_angstrom": 0.087, "structure_from_learned_potential": {"lattice_angstrom": [[9.567, 5.524, 0.0], [-9.567, 5.524, 0.0], [0.0, 0.0, 45.913]], "sites_fractional": [["Ga", 0.0002, 0.4965, 0.6121], ["Ga", 0.1654, 0.8313, 0.6106], ["Ga", 0.0028, 0.0006, 0.6081], ["Ga", 0.1661, 0.3309, 0.612], ["Ga", 0.3322, 0.662, 0.6109], ["Ga", 0.3363, 0.1592, 0.6139], ["Ga", 0.5063, 0.4958, 0.6121], ["Ga", 0.6637, 0.8252, 0.611], ["Ga", 0.4945, 0.9927, 0.609], ["Ga", 0.6693, 0.3293, 0.6111], ["Ga", 0.8364, 0.6613, 0.6082], ["Ga", 0.8261, 0.1553, 0.6137], ["N", 0.1662, 0.6647, 0.5971], ["N", 0.3307, 0.9955, 0.5959], ["N", 0.1733, 0.1686, 0.598], ["N", 0.3368, 0.494, 0.5979], ["N", 0.4993, 0.8262, 0.5966], ["N", 0.5008, 0.328, 0.5983], ["N", 0.6686, 0.6631, 0.5967], ["N", 0.8298, 0.9932, 0.5972], ["N", 0.6652, 0.1606, 0.5976], ["N", 0.8359, 0.4948, 0.5961], ["N", 0.0002, 0.8321, 0.5958], ["N", 0.9949, 0.324, 0.5983], ["Ga", 0.1664, 0.6665, 0.5548], ["Ga", 0.3326, 0.9998, 0.5543], ["Ga", 0.1691, 0.1682, 0.555], ["Ga", 0.334, 0.4989, 0.5552], ["Ga", 0.4997, 0.8319, 0.5544], ["Ga", 0.4997, 0.3323, 0.5554], ["Ga", 0.6665, 0.6663, 0.5543], ["Ga", 0.8322, 0.9994, 0.5547], ["Ga", 0.6672, 0.1662, 0.5549], ["Ga", 0.8341, 0.4989, 0.5542], ["Ga", 0.0006, 0.8332, 0.5538], ["Ga", 0.9989, 0.3317, 0.5555], ["N", 0.0, 0.5, 0.5406], ["N", 0.1667, 0.8333, 0.5406], ["N", 0.0, 0.0, 0.5406], ["N", 0.1667, 0.3333, 0.5406], ["N", 0.3333, 0.6667, 0.5406], ["N", 0.3333, 0.1667, 0.5406], ["N", 0.5, 0.5, 0.5406], ["N", 0.6667, 0.8333, 0.5406], ["N", 0.5, 0.0, 0.5406], ["N", 0.6667, 0.3333, 0.5406], ["N", 0.8333, 0.6667, 0.5406], ["N", 0.8333, 0.1667, 0.5406], ["Ga", 0.0, 0.5, 0.498], ["Ga", 0.1667, 0.8333, 0.498], ["Ga", 0.0, 0.0, 0.498], ["Ga", 0.1667, 0.3333, 0.498], ["Ga", 0.3333, 0.6667, 0.498], ["Ga", 0.3333, 0.1667, 0.498], ["Ga", 0.5, 0.5, 0.498], ["Ga", 0.6667, 0.8333, 0.498], ["Ga", 0.5, 0.0, 0.498], ["Ga", 0.6667, 0.3333, 0.498], ["Ga", 0.8333, 0.6667, 0.498], ["Ga", 0.8333, 0.1667, 0.498], ["N", 0.1667, 0.6667, 0.484], ["N", 0.3333, 1.0, 0.484], ["N", 0.1667, 0.1667, 0.484], ["N", 0.3333, 0.5, 0.484], ["N", 0.5, 0.8333, 0.484], ["N", 0.5, 0.3333, 0.484], ["N", 0.6667, 0.6667, 0.484], ["N", 0.8333, 1.0, 0.484], ["N", 0.6667, 0.1667, 0.484], ["N", 0.8333, 0.5, 0.484], ["N", 0.0, 0.8333, 0.484], ["N", 1.0, 0.3333, 0.484], ["Ga", 0.1667, 0.6667, 0.4414], ["Ga", 0.3333, 1.0, 0.4414], ["Ga", 0.1667, 0.1667, 0.4414], ["Ga", 0.3333, 0.5, 0.4414], ["Ga", 0.5, 0.8333, 0.4414], ["Ga", 0.5, 0.3333, 0.4414], ["Ga", 0.6667, 0.6667, 0.4414], ["Ga", 0.8333, 1.0, 0.4414], ["Ga", 0.6667, 0.1667, 0.4414], ["Ga", 0.8333, 0.5, 0.4414], ["Ga", 0.0, 0.8333, 0.4414], ["Ga", 1.0, 0.3333, 0.4414], ["N", 0.0, 0.5, 0.4275], ["N", 0.1667, 0.8333, 0.4275], ["N", 0.0, 0.0, 0.4275], ["N", 0.1667, 0.3333, 0.4275], ["N", 0.3333, 0.6667, 0.4275], ["N", 0.3333, 0.1667, 0.4275], ["N", 0.5, 0.5, 0.4275], ["N", 0.6667, 0.8333, 0.4275], ["N", 0.5, 0.0, 0.4275], ["N", 0.6667, 0.3333, 0.4275], ["N", 0.8333, 0.6667, 0.4275], ["N", 0.8333, 0.1667, 0.4275], ["Ga", 0.0, 0.5, 0.3848], ["Ga", 0.1667, 0.8333, 0.3848], ["Ga", 0.0, 0.0, 0.3848], ["Ga", 0.1667, 0.3333, 0.3848], ["Ga", 0.3333, 0.6667, 0.3848], ["Ga", 0.3333, 0.1667, 0.3848], ["Ga", 0.5, 0.5, 0.3848], ["Ga", 0.6667, 0.8333, 0.3848], ["Ga", 0.5, 0.0, 0.3848], ["Ga", 0.6667, 0.3333, 0.3848], ["Ga", 0.8333, 0.6667, 0.3848], ["Ga", 0.8333, 0.1667, 0.3848], ["N", 0.1667, 0.6667, 0.3709], ["N", 0.3333, 1.0, 0.3709], ["N", 0.1667, 0.1667, 0.3709], ["N", 0.3333, 0.5, 0.3709], ["N", 0.5, 0.8333, 0.3709], ["N", 0.5, 0.3333, 0.3709], ["N", 0.6667, 0.6667, 0.3709], ["N", 0.8333, 1.0, 0.3709], ["N", 0.6667, 0.1667, 0.3709], ["N", 0.8333, 0.5, 0.3709], ["N", 0.0, 0.8333, 0.3709], ["N", 1.0, 0.3333, 0.3709], ["H", 0.3333, 1.0, 0.3487], ["H", 0.1667, 0.1667, 0.3487], ["H", 0.3333, 0.5, 0.3487], ["H", 0.5, 0.8333, 0.3487], ["H", 0.6667, 0.6667, 0.3487], ["H", 0.6667, 0.1667, 0.3487], ["H", 0.8333, 0.5, 0.3487], ["H", 0.0, 0.8333, 0.3487], ["H", 1.0, 0.3333, 0.3487], ["Ga", 0.9989, 0.501, 0.0065], ["Ga", 0.1671, 0.8392, 0.0002], ["Ga", 0.9984, 0.0014, 0.9997], ["Ga", 0.1681, 0.3331, 0.9991], ["Ga", 0.3376, 0.6698, 0.0008], ["Ga", 0.3347, 0.1694, 0.9986], ["Ga", 0.5019, 0.5034, 0.9991], ["Ga", 0.6701, 0.8361, 0.0012], ["Ga", 0.4984, 0.9968, 0.9999], ["Ga", 0.6687, 0.3331, 0.0001], ["Ga", 0.8382, 0.673, 0.9972], ["Ga", 0.8367, 0.1682, 0.0029], ["N", 0.1682, 0.67, 0.0128], ["N", 0.3347, 0.0025, 0.0136], ["N", 0.1672, 0.167, 0.0137], ["N", 0.3318, 0.5001, 0.0137], ["N", 0.5011, 0.8347, 0.0153], ["N", 0.5024, 0.3366, 0.0129], ["N", 0.6715, 0.6672, 0.0137], ["N", 0.8349, 0.0009, 0.0153], ["N", 0.6656, 0.1638, 0.0147], ["N", 0.8342, 0.5049, 0.0138], ["N", 0.0021, 0.8368, 0.014], ["N", 0.0036, 0.3373, 0.015], ["Ga", 0.1686, 0.6688, 0.057], ["Ga", 0.3341, 0.0012, 0.0562], ["Ga", 0.1668, 0.1662, 0.056], ["Ga", 0.3333, 0.4996, 0.0562], ["Ga", 0.5009, 0.8343, 0.057], ["Ga", 0.4999, 0.3339, 0.0558], ["Ga", 0.6676, 0.6664, 0.056], ["Ga", 0.8336, 0.9992, 0.0571], ["Ga", 0.6658, 0.1656, 0.0567], ["Ga", 0.8317, 0.501, 0.0568], ["Ga", 0.9997, 0.8337, 0.0562], ["Ga", 0.0011, 0.3328, 0.0576], ["N", 0.0, 0.5, 0.0705], ["N", 0.1667, 0.8333, 0.0705], ["N", 0.0, 0.0, 0.0705], ["N", 0.1667, 0.3333, 0.0705], ["N", 0.3333, 0.6667, 0.0705], ["N", 0.3333, 0.1667, 0.0705], ["N", 0.5, 0.5, 0.0705], ["N", 0.6667, 0.8333, 0.0705], ["N", 0.5, 0.0, 0.0705], ["N", 0.6667, 0.3333, 0.0705], ["N", 0.8333, 0.6667, 0.0705], ["N", 0.8333, 0.1667, 0.0705], ["Ga", 0.0, 0.5, 0.1131], ["Ga", 0.1667, 0.8333, 0.1131], ["Ga", 0.0, 0.0, 0.1131], ["Ga", 0.1667, 0.3333, 0.1131], ["Ga", 0.3333, 0.6667, 0.1131], ["Ga", 0.3333, 0.1667, 0.1131], ["Ga", 0.5, 0.5, 0.1131], ["Ga", 0.6667, 0.8333, 0.1131], ["Ga", 0.5, 0.0, 0.1131], ["Ga", 0.6667, 0.3333, 0.1131], ["Ga", 0.8333, 0.6667, 0.1131], ["Ga", 0.8333, 0.1667, 0.1131], ["N", 0.1667, 0.6667, 0.1271], ["N", 0.3333, 1.0, 0.1271], ["N", 0.1667, 0.1667, 0.1271], ["N", 0.3333, 0.5, 0.1271], ["N", 0.5, 0.8333, 0.1271], ["N", 0.5, 0.3333, 0.1271], ["N", 0.6667, 0.6667, 0.1271], ["N", 0.8333, 1.0, 0.1271], ["N", 0.6667, 0.1667, 0.1271], ["N", 0.8333, 0.5, 0.1271], ["N", 0.0, 0.8333, 0.1271], ["N", 1.0, 0.3333, 0.1271], ["Ga", 0.1667, 0.6667, 0.1697], ["Ga", 0.3333, 1.0, 0.1697], ["Ga", 0.1667, 0.1667, 0.1697], ["Ga", 0.3333, 0.5, 0.1697], ["Ga", 0.5, 0.8333, 0.1697], ["Ga", 0.5, 0.3333, 0.1697], ["Ga", 0.6667, 0.6667, 0.1697], ["Ga", 0.8333, 1.0, 0.1697], ["Ga", 0.6667, 0.1667, 0.1697], ["Ga", 0.8333, 0.5, 0.1697], ["Ga", 0.0, 0.8333, 0.1697], ["Ga", 1.0, 0.3333, 0.1697], ["N", 0.0, 0.5, 0.1836], ["N", 0.1667, 0.8333, 0.1836], ["N", 0.0, 0.0, 0.1836], ["N", 0.1667, 0.3333, 0.1836], ["N", 0.3333, 0.6667, 0.1836], ["N", 0.3333, 0.1667, 0.1836], ["N", 0.5, 0.5, 0.1836], ["N", 0.6667, 0.8333, 0.1836], ["N", 0.5, 0.0, 0.1836], ["N", 0.6667, 0.3333, 0.1836], ["N", 0.8333, 0.6667, 0.1836], ["N", 0.8333, 0.1667, 0.1836], ["Ga", 0.0, 0.5, 0.2263], ["Ga", 0.1667, 0.8333, 0.2263], ["Ga", 0.0, 0.0, 0.2263], ["Ga", 0.1667, 0.3333, 0.2263], ["Ga", 0.3333, 0.6667, 0.2263], ["Ga", 0.3333, 0.1667, 0.2263], ["Ga", 0.5, 0.5, 0.2263], ["Ga", 0.6667, 0.8333, 0.2263], ["Ga", 0.5, 0.0, 0.2263], ["Ga", 0.6667, 0.3333, 0.2263], ["Ga", 0.8333, 0.6667, 0.2263], ["Ga", 0.8333, 0.1667, 0.2263], ["N", 0.1667, 0.6667, 0.2402], ["N", 0.3333, 1.0, 0.2402], ["N", 0.1667, 0.1667, 0.2402], ["N", 0.3333, 0.5, 0.2402], ["N", 0.5, 0.8333, 0.2402], ["N", 0.5, 0.3333, 0.2402], ["N", 0.6667, 0.6667, 0.2402], ["N", 0.8333, 1.0, 0.2402], ["N", 0.6667, 0.1667, 0.2402], ["N", 0.8333, 0.5, 0.2402], ["N", 0.0, 0.8333, 0.2402], ["N", 1.0, 0.3333, 0.2402], ["H", 0.3333, 1.0, 0.2624], ["H", 0.1667, 0.1667, 0.2624], ["H", 0.3333, 0.5, 0.2624], ["H", 0.5, 0.8333, 0.2624], ["H", 0.6667, 0.6667, 0.2624], ["H", 0.6667, 0.1667, 0.2624], ["H", 0.8333, 0.5, 0.2624], ["H", 0.0, 0.8333, 0.2624], ["H", 1.0, 0.3333, 0.2624], ["O", 0.9325, 0.3603, 0.8176], ["Zr", 0.9975, 0.1562, 0.6803], ["Zr", 0.8905, 0.9509, 0.8027], ["Zr", 0.3714, 0.1028, 0.822], ["Zr", 0.9681, 0.8405, 0.6709], ["O", 0.4681, 0.9528, 0.6479], ["O", 0.083, 0.2772, 0.8537], ["O", 0.166, 0.6151, 0.9256], ["O", 0.9748, 0.9911, 0.9595], ["O", 0.0841, 0.3571, 0.7587], ["O", 0.4709, 0.6083, 0.6951], ["Zr", 0.0052, 0.4211, 0.7274], ["O", 0.752, 0.1064, 0.8602], ["O", 0.1376, 0.8094, 0.9001], ["Zr", 0.1769, 0.0926, 0.7417], ["Si", 0.4924, 0.0952, 0.8915], ["Si", 0.5257, 0.1913, 0.7181], ["O", 0.1089, 0.852, 0.704], ["O", 0.3092, 0.6185, 0.6495], ["Zr", 0.6592, 0.3654, 0.7729], ["O", 0.8792, 0.4221, 0.7641], ["O", 0.3391, 0.181, 0.9595], ["O", 0.6299, 0.7947, 0.6524], ["O", 0.3574, 0.0489, 0.9135], ["O", 0.7744, 0.0551, 0.9145], ["Si", 0.5931, 0.654, 0.6721], ["O", 0.8928, 0.7299, 0.7351], ["O", 0.1768, 0.8508, 0.9591], ["O", 0.4956, 0.9943, 0.9588], ["O", 0.3876, 0.8142, 0.7601], ["O", 0.4576, 0.1215, 0.8595], ["Zr", 0.5302, 0.8692, 0.792], ["O", 0.6364, 0.8777, 0.7138], ["Zr", 0.7979, 0.8426, 0.7332], ["O", 0.4402, 0.9748, 0.8033], ["O", 0.7915, 0.7543, 0.7836], ["O", 0.5672, 0.5211, 0.6517], ["O", 0.5462, 0.5732, 0.8083], ["O", 0.7971, 0.0996, 0.6534], ["O", 0.0835, 0.6275, 0.8044], ["Si", 0.3085, 0.1654, 0.9254], ["O", 0.8833, 0.702, 0.9585], ["Zr", 0.7394, 0.4885, 0.6789], ["Si", 0.1255, 0.4868, 0.9034], ["Si", 0.6309, 0.6373, 0.7778], ["O", 0.2751, 0.2717, 0.7621], ["O", 0.6141, 0.5069, 0.7594], ["O", 0.8531, 0.1692, 0.9633], ["O", 0.0521, 0.1436, 0.8047], ["Zr", 0.2929, 0.8209, 0.9317], ["O", 0.8714, 0.8259, 0.8994], ["O", 0.1434, 0.1732, 0.7061], ["O", 0.1408, 0.34, 0.6538], ["Zr", 0.9116, 0.303, 0.8595], ["O", 0.3904, 0.8354, 0.6968], ["O", 0.0957, 0.5382, 0.8713], ["O", 0.1755, 0.5173, 0.6999], ["Si", 0.9413, 0.4825, 0.7975], ["O", 0.5138, 0.9554, 0.8935], ["O", 0.9307, 0.5581, 0.7048], ["O", 0.8065, 0.5057, 0.8047], ["O", 0.344, 0.543, 0.7543], ["Zr", 0.0004, 0.169, 0.9343], ["O", 0.5502, 0.2928, 0.8095], ["Si", 0.0156, 0.7066, 0.7238], ["Zr", 0.0997, 0.7244, 0.8593], ["O", 0.7744, 0.3775, 0.8633], ["O", 0.0122, 0.0129, 0.6482], ["O", 0.0306, 0.5011, 0.6514], ["O", 0.8644, 0.6627, 0.648], ["O", 0.5721, 0.1855, 0.7513], ["O", 0.7033, 0.3187, 0.9625], ["O", 0.2158, 0.9815, 0.7751], ["Zr", 0.6151, 0.9707, 0.6778], ["O", 0.1132, 0.6872, 0.7469], ["O", 0.8974, 0.951, 0.6968], ["O", 0.3871, 0.4999, 0.8539], ["O", 0.662, 0.8445, 0.8741], ["O", 0.3534, 0.1295, 0.6523], ["O", 0.7348, 0.9807, 0.7958], ["Zr", 0.9992, 0.8527, 0.9318], ["O", 0.982, 0.3317, 0.9071], ["O", 0.1516, 0.8509, 0.6505], ["O", 0.3745, 0.7079, 0.9608], ["O", 0.2578, 0.4121, 0.8058], ["Si", 0.6799, 0.9894, 0.8854], ["O", 0.9076, 0.6544, 0.8533], ["Zr", 0.3249, 0.9707, 0.6773], ["O", 0.9172, 0.2507, 0.7053], ["Si", 0.161, 0.2525, 0.8275], ["O", 0.6105, 0.3568, 0.7098], ["O", 0.6598, 0.6086, 0.8713], ["O", 0.7083, 0.355, 0.6499], ["Si", 0.2394, 0.3953, 0.7673], ["O", 0.5677, 0.1097, 0.6947], ["Si", 0.3997, 0.5531, 0.8218], ["Zr", 0.4209, 0.7101, 0.724], ["O", 0.4053, 0.3077, 0.9073], ["O", 0.591, 0.7405, 0.7591], ["O", 0.6294, 0.2163, 0.9062], ["Si", 0.7682, 0.7825, 0.8714], ["O", 0.21, 0.8801, 0.8303], ["O", 0.2734, 0.205, 0.8341], ["O", 0.9651, 0.9932, 0.755], ["O", 0.1346, 0.3038, 0.9602], ["Si", 0.5101, 0.6893, 0.9497], ["Zr", 0.679, 0.1533, 0.9426], ["Zr", 0.718, 0.4891, 0.8446], ["O", 0.4903, 0.54, 0.9606], ["Si", 0.1672, 0.5014, 0.6643], ["O", 0.7341, 0.6846, 0.6909], ["Zr", 0.4362, 0.4955, 0.8953], ["Zr", 0.2273, 0.8148, 0.7843], ["O", 0.3532, 0.1022, 0.7162], ["O", 0.4039, 0.6982, 0.8161], ["O", 0.1412, 0.0943, 0.9178], ["O", 0.8534, 0.8591, 0.8416], ["O", 0.501, 0.6796, 0.915], ["O", 0.2456, 0.4457, 0.9047], ["O", 0.6503, 0.8217, 0.9619]]}, "structure_after_r2scan": {"lattice_angstrom": [[9.567, 5.524, 0.0], [-9.567, 5.524, 0.0], [0.0, 0.0, 45.913]], "sites_fractional": [["Ga", 0.9996, 0.4978, 0.6116], ["Ga", 0.1652, 0.833, 0.6108], ["Ga", 0.002, 0.0022, 0.6078], ["Ga", 0.1656, 0.3326, 0.6119], ["Ga", 0.331, 0.6634, 0.6108], ["Ga", 0.3361, 0.1615, 0.6138], ["Ga", 0.5048, 0.4972, 0.6122], ["Ga", 0.6623, 0.8264, 0.6111], ["Ga", 0.4943, 0.9946, 0.609], ["Ga", 0.6688, 0.3319, 0.6117], ["Ga", 0.8357, 0.6631, 0.6087], ["Ga", 0.8262, 0.1569, 0.6133], ["N", 0.1654, 0.6663, 0.597], ["N", 0.3304, 0.9971, 0.596], ["N", 0.1726, 0.1703, 0.5979], ["N", 0.336, 0.4956, 0.598], ["N", 0.4985, 0.8279, 0.5967], ["N", 0.5007, 0.3303, 0.5983], ["N", 0.6677, 0.6642, 0.597], ["N", 0.8287, 0.9942, 0.5972], ["N", 0.6651, 0.1633, 0.5979], ["N", 0.8352, 0.4968, 0.5964], ["N", 0.9997, 0.8334, 0.596], ["N", 0.9948, 0.3255, 0.5982], ["Ga", 0.1664, 0.667, 0.5547], ["Ga", 0.3325, 1.0, 0.5543], ["Ga", 0.1692, 0.1686, 0.555], ["Ga", 0.3339, 0.4991, 0.5551], ["Ga", 0.4996, 0.8323, 0.5544], ["Ga", 0.4998, 0.3327, 0.5555], ["Ga", 0.6665, 0.6665, 0.5545], ["Ga", 0.8319, 0.9994, 0.5546], ["Ga", 0.6671, 0.1668, 0.555], ["Ga", 0.8339, 0.4992, 0.5543], ["Ga", 0.0004, 0.8332, 0.5539], ["Ga", 0.9989, 0.332, 0.5553], ["N", 0.0, 0.5, 0.5406], ["N", 0.1667, 0.8333, 0.5406], ["N", 0.0, 0.0, 0.5406], ["N", 0.1667, 0.3333, 0.5406], ["N", 0.3333, 0.6667, 0.5406], ["N", 0.3333, 0.1667, 0.5406], ["N", 0.5, 0.5, 0.5406], ["N", 0.6667, 0.8333, 0.5406], ["N", 0.5, 0.0, 0.5406], ["N", 0.6667, 0.3333, 0.5406], ["N", 0.8333, 0.6667, 0.5406], ["N", 0.8333, 0.1667, 0.5406], ["Ga", 0.0, 0.5, 0.498], ["Ga", 0.1667, 0.8333, 0.498], ["Ga", 0.0, 0.0, 0.498], ["Ga", 0.1667, 0.3333, 0.498], ["Ga", 0.3333, 0.6667, 0.498], ["Ga", 0.3333, 0.1667, 0.498], ["Ga", 0.5, 0.5, 0.498], ["Ga", 0.6667, 0.8333, 0.498], ["Ga", 0.5, 0.0, 0.498], ["Ga", 0.6667, 0.3333, 0.498], ["Ga", 0.8333, 0.6667, 0.498], ["Ga", 0.8333, 0.1667, 0.498], ["N", 0.1667, 0.6667, 0.484], ["N", 0.3333, 1.0, 0.484], ["N", 0.1667, 0.1667, 0.484], ["N", 0.3333, 0.5, 0.484], ["N", 0.5, 0.8333, 0.484], ["N", 0.5, 0.3333, 0.484], ["N", 0.6667, 0.6667, 0.484], ["N", 0.8333, 1.0, 0.484], ["N", 0.6667, 0.1667, 0.484], ["N", 0.8333, 0.5, 0.484], ["N", 0.0, 0.8333, 0.484], ["N", 1.0, 0.3333, 0.484], ["Ga", 0.1667, 0.6667, 0.4414], ["Ga", 0.3333, 1.0, 0.4414], ["Ga", 0.1667, 0.1667, 0.4414], ["Ga", 0.3333, 0.5, 0.4414], ["Ga", 0.5, 0.8333, 0.4414], ["Ga", 0.5, 0.3333, 0.4414], ["Ga", 0.6667, 0.6667, 0.4414], ["Ga", 0.8333, 1.0, 0.4414], ["Ga", 0.6667, 0.1667, 0.4414], ["Ga", 0.8333, 0.5, 0.4414], ["Ga", 0.0, 0.8333, 0.4414], ["Ga", 1.0, 0.3333, 0.4414], ["N", 0.0, 0.5, 0.4275], ["N", 0.1667, 0.8333, 0.4275], ["N", 0.0, 0.0, 0.4275], ["N", 0.1667, 0.3333, 0.4275], ["N", 0.3333, 0.6667, 0.4275], ["N", 0.3333, 0.1667, 0.4275], ["N", 0.5, 0.5, 0.4275], ["N", 0.6667, 0.8333, 0.4275], ["N", 0.5, 0.0, 0.4275], ["N", 0.6667, 0.3333, 0.4275], ["N", 0.8333, 0.6667, 0.4275], ["N", 0.8333, 0.1667, 0.4275], ["Ga", 0.0, 0.5, 0.3848], ["Ga", 0.1667, 0.8333, 0.3848], ["Ga", 0.0, 0.0, 0.3848], ["Ga", 0.1667, 0.3333, 0.3848], ["Ga", 0.3333, 0.6667, 0.3848], ["Ga", 0.3333, 0.1667, 0.3848], ["Ga", 0.5, 0.5, 0.3848], ["Ga", 0.6667, 0.8333, 0.3848], ["Ga", 0.5, 0.0, 0.3848], ["Ga", 0.6667, 0.3333, 0.3848], ["Ga", 0.8333, 0.6667, 0.3848], ["Ga", 0.8333, 0.1667, 0.3848], ["N", 0.1667, 0.6667, 0.3709], ["N", 0.3333, 1.0, 0.3709], ["N", 0.1667, 0.1667, 0.3709], ["N", 0.3333, 0.5, 0.3709], ["N", 0.5, 0.8333, 0.3709], ["N", 0.5, 0.3333, 0.3709], ["N", 0.6667, 0.6667, 0.3709], ["N", 0.8333, 1.0, 0.3709], ["N", 0.6667, 0.1667, 0.3709], ["N", 0.8333, 0.5, 0.3709], ["N", 0.0, 0.8333, 0.3709], ["N", 1.0, 0.3333, 0.3709], ["H", 0.3333, 1.0, 0.3487], ["H", 0.1667, 0.1667, 0.3487], ["H", 0.3333, 0.5, 0.3487], ["H", 0.5, 0.8333, 0.3487], ["H", 0.6667, 0.6667, 0.3487], ["H", 0.6667, 0.1667, 0.3487], ["H", 0.8333, 0.5, 0.3487], ["H", 0.0, 0.8333, 0.3487], ["H", 1.0, 0.3333, 0.3487], ["Ga", 0.9985, 0.5017, 0.0061], ["Ga", 0.1666, 0.8406, 0.9999], ["Ga", 0.9976, 0.0023, 0.9993], ["Ga", 0.1669, 0.334, 0.9988], ["Ga", 0.3368, 0.6711, 0.0006], ["Ga", 0.3336, 0.1706, 0.9982], ["Ga", 0.501, 0.5051, 0.9988], ["Ga", 0.669, 0.8368, 0.0008], ["Ga", 0.498, 0.9982, 0.9996], ["Ga", 0.6683, 0.3348, 0.9999], ["Ga", 0.8375, 0.6739, 0.997], ["Ga", 0.8353, 0.1685, 0.0026], ["N", 0.1677, 0.6713, 0.0127], ["N", 0.3344, 0.0041, 0.0134], ["N", 0.1664, 0.1679, 0.0134], ["N", 0.3308, 0.5011, 0.0136], ["N", 0.5006, 0.8359, 0.0152], ["N", 0.5013, 0.3378, 0.0126], ["N", 0.671, 0.6685, 0.0135], ["N", 0.8341, 0.0014, 0.015], ["N", 0.6651, 0.1652, 0.0146], ["N", 0.8341, 0.5062, 0.0137], ["N", 0.0015, 0.8379, 0.0138], ["N", 0.0025, 0.3377, 0.0148], ["Ga", 0.1686, 0.669, 0.0568], ["Ga", 0.3341, 0.0014, 0.056], ["Ga", 0.1666, 0.1663, 0.0558], ["Ga", 0.333, 0.4997, 0.0561], ["Ga", 0.5009, 0.8346, 0.0569], ["Ga", 0.4996, 0.334, 0.0556], ["Ga", 0.6675, 0.6666, 0.0558], ["Ga", 0.8334, 0.9993, 0.0569], ["Ga", 0.6656, 0.1657, 0.0566], ["Ga", 0.8316, 0.5013, 0.0567], ["Ga", 0.9996, 0.834, 0.0561], ["Ga", 0.001, 0.3328, 0.0574], ["N", 0.0, 0.5, 0.0705], ["N", 0.1667, 0.8333, 0.0705], ["N", 0.0, 0.0, 0.0705], ["N", 0.1667, 0.3333, 0.0705], ["N", 0.3333, 0.6667, 0.0705], ["N", 0.3333, 0.1667, 0.0705], ["N", 0.5, 0.5, 0.0705], ["N", 0.6667, 0.8333, 0.0705], ["N", 0.5, 0.0, 0.0705], ["N", 0.6667, 0.3333, 0.0705], ["N", 0.8333, 0.6667, 0.0705], ["N", 0.8333, 0.1667, 0.0705], ["Ga", 0.0, 0.5, 0.1131], ["Ga", 0.1667, 0.8333, 0.1131], ["Ga", 0.0, 0.0, 0.1131], ["Ga", 0.1667, 0.3333, 0.1131], ["Ga", 0.3333, 0.6667, 0.1131], ["Ga", 0.3333, 0.1667, 0.1131], ["Ga", 0.5, 0.5, 0.1131], ["Ga", 0.6667, 0.8333, 0.1131], ["Ga", 0.5, 0.0, 0.1131], ["Ga", 0.6667, 0.3333, 0.1131], ["Ga", 0.8333, 0.6667, 0.1131], ["Ga", 0.8333, 0.1667, 0.1131], ["N", 0.1667, 0.6667, 0.1271], ["N", 0.3333, 1.0, 0.1271], ["N", 0.1667, 0.1667, 0.1271], ["N", 0.3333, 0.5, 0.1271], ["N", 0.5, 0.8333, 0.1271], ["N", 0.5, 0.3333, 0.1271], ["N", 0.6667, 0.6667, 0.1271], ["N", 0.8333, 1.0, 0.1271], ["N", 0.6667, 0.1667, 0.1271], ["N", 0.8333, 0.5, 0.1271], ["N", 0.0, 0.8333, 0.1271], ["N", 1.0, 0.3333, 0.1271], ["Ga", 0.1667, 0.6667, 0.1697], ["Ga", 0.3333, 1.0, 0.1697], ["Ga", 0.1667, 0.1667, 0.1697], ["Ga", 0.3333, 0.5, 0.1697], ["Ga", 0.5, 0.8333, 0.1697], ["Ga", 0.5, 0.3333, 0.1697], ["Ga", 0.6667, 0.6667, 0.1697], ["Ga", 0.8333, 1.0, 0.1697], ["Ga", 0.6667, 0.1667, 0.1697], ["Ga", 0.8333, 0.5, 0.1697], ["Ga", 0.0, 0.8333, 0.1697], ["Ga", 1.0, 0.3333, 0.1697], ["N", 0.0, 0.5, 0.1836], ["N", 0.1667, 0.8333, 0.1836], ["N", 0.0, 0.0, 0.1836], ["N", 0.1667, 0.3333, 0.1836], ["N", 0.3333, 0.6667, 0.1836], ["N", 0.3333, 0.1667, 0.1836], ["N", 0.5, 0.5, 0.1836], ["N", 0.6667, 0.8333, 0.1836], ["N", 0.5, 0.0, 0.1836], ["N", 0.6667, 0.3333, 0.1836], ["N", 0.8333, 0.6667, 0.1836], ["N", 0.8333, 0.1667, 0.1836], ["Ga", 0.0, 0.5, 0.2263], ["Ga", 0.1667, 0.8333, 0.2263], ["Ga", 0.0, 0.0, 0.2263], ["Ga", 0.1667, 0.3333, 0.2263], ["Ga", 0.3333, 0.6667, 0.2263], ["Ga", 0.3333, 0.1667, 0.2263], ["Ga", 0.5, 0.5, 0.2263], ["Ga", 0.6667, 0.8333, 0.2263], ["Ga", 0.5, 0.0, 0.2263], ["Ga", 0.6667, 0.3333, 0.2263], ["Ga", 0.8333, 0.6667, 0.2263], ["Ga", 0.8333, 0.1667, 0.2263], ["N", 0.1667, 0.6667, 0.2402], ["N", 0.3333, 1.0, 0.2402], ["N", 0.1667, 0.1667, 0.2402], ["N", 0.3333, 0.5, 0.2402], ["N", 0.5, 0.8333, 0.2402], ["N", 0.5, 0.3333, 0.2402], ["N", 0.6667, 0.6667, 0.2402], ["N", 0.8333, 1.0, 0.2402], ["N", 0.6667, 0.1667, 0.2402], ["N", 0.8333, 0.5, 0.2402], ["N", 0.0, 0.8333, 0.2402], ["N", 1.0, 0.3333, 0.2402], ["H", 0.3333, 1.0, 0.2624], ["H", 0.1667, 0.1667, 0.2624], ["H", 0.3333, 0.5, 0.2624], ["H", 0.5, 0.8333, 0.2624], ["H", 0.6667, 0.6667, 0.2624], ["H", 0.6667, 0.1667, 0.2624], ["H", 0.8333, 0.5, 0.2624], ["H", 0.0, 0.8333, 0.2624], ["H", 1.0, 0.3333, 0.2624], ["O", 0.9286, 0.3666, 0.8169], ["Zr", 0.9959, 0.1594, 0.68], ["Zr", 0.889, 0.9569, 0.8019], ["Zr", 0.3701, 0.1132, 0.8208], ["Zr", 0.9711, 0.8473, 0.6708], ["O", 0.4681, 0.9589, 0.6481], ["O", 0.0781, 0.2829, 0.8531], ["O", 0.1594, 0.6158, 0.926], ["O", 0.9731, 0.9925, 0.9592], ["O", 0.0774, 0.3597, 0.7582], ["O", 0.461, 0.6126, 0.695], ["Zr", 0.9984, 0.422, 0.7266], ["O", 0.7481, 0.1113, 0.8598], ["O", 0.1346, 0.8109, 0.8998], ["Zr", 0.1763, 0.0988, 0.7419], ["Si", 0.4878, 0.0995, 0.8906], ["Si", 0.5261, 0.1937, 0.7193], ["O", 0.1092, 0.8602, 0.7044], ["O", 0.3042, 0.6212, 0.6493], ["Zr", 0.6579, 0.374, 0.7714], ["O", 0.8785, 0.432, 0.7633], ["O", 0.3345, 0.1823, 0.9591], ["O", 0.6255, 0.7974, 0.6525], ["O", 0.3537, 0.053, 0.913], ["O", 0.7693, 0.0577, 0.9142], ["Si", 0.5849, 0.6564, 0.6725], ["O", 0.89, 0.735, 0.7345], ["O", 0.1749, 0.8532, 0.9589], ["O", 0.4961, 0.9993, 0.9587], ["O", 0.3874, 0.8266, 0.7599], ["O", 0.4529, 0.1284, 0.859], ["Zr", 0.5294, 0.8783, 0.7917], ["O", 0.6328, 0.8827, 0.7135], ["Zr", 0.7933, 0.8462, 0.7328], ["O", 0.438, 0.9806, 0.8041], ["O", 0.7857, 0.7596, 0.7829], ["O", 0.5606, 0.5238, 0.6521], ["O", 0.539, 0.5814, 0.808], ["O", 0.796, 0.1023, 0.6531], ["O", 0.0795, 0.6343, 0.8048], ["Si", 0.3048, 0.169, 0.9249], ["O", 0.8811, 0.7031, 0.9582], ["Zr", 0.7349, 0.4946, 0.6798], ["Si", 0.1191, 0.4894, 0.9034], ["Si", 0.6242, 0.6435, 0.7776], ["O", 0.2725, 0.2808, 0.7614], ["O", 0.6068, 0.5132, 0.7592], ["O", 0.8492, 0.1691, 0.963], ["O", 0.0507, 0.1499, 0.8041], ["Zr", 0.2879, 0.8221, 0.9311], ["O", 0.8679, 0.8282, 0.8987], ["O", 0.141, 0.175, 0.7058], ["O", 0.1377, 0.3424, 0.6537], ["Zr", 0.9069, 0.3089, 0.8589], ["O", 0.3851, 0.8406, 0.6968], ["O", 0.0883, 0.5411, 0.8715], ["O", 0.1678, 0.5183, 0.6996], ["Si", 0.9383, 0.4898, 0.797], ["O", 0.5092, 0.9593, 0.8923], ["O", 0.9314, 0.5662, 0.7046], ["O", 0.8025, 0.5114, 0.8038], ["O", 0.3353, 0.5513, 0.7542], ["Zr", 0.9971, 0.1716, 0.934], ["O", 0.5481, 0.3029, 0.8085], ["Si", 0.015, 0.7138, 0.7239], ["Zr", 0.0947, 0.7282, 0.8584], ["O", 0.7684, 0.381, 0.8624], ["O", 0.0108, 0.0168, 0.648], ["O", 0.0251, 0.5018, 0.6511], ["O", 0.8592, 0.669, 0.6489], ["O", 0.5698, 0.1854, 0.7526], ["O", 0.7029, 0.323, 0.9623], ["O", 0.221, 0.9959, 0.7761], ["Zr", 0.6153, 0.9769, 0.6774], ["O", 0.1123, 0.6984, 0.7475], ["O", 0.8942, 0.9531, 0.6964], ["O", 0.3795, 0.5085, 0.8536], ["O", 0.6588, 0.8489, 0.874], ["O", 0.3506, 0.134, 0.6524], ["O", 0.735, 0.9883, 0.7949], ["Zr", 0.995, 0.8531, 0.9313], ["O", 0.9763, 0.3342, 0.907], ["O", 0.1507, 0.855, 0.6507], ["O", 0.3719, 0.7107, 0.9607], ["O", 0.2516, 0.4192, 0.8053], ["Si", 0.6761, 0.9941, 0.8849], ["O", 0.9028, 0.6582, 0.8525], ["Zr", 0.3249, 0.9772, 0.6775], ["O", 0.9117, 0.2506, 0.7048], ["Si", 0.158, 0.2601, 0.827], ["O", 0.617, 0.3618, 0.7125], ["O", 0.6548, 0.6128, 0.8705], ["O", 0.7016, 0.3616, 0.6508], ["Si", 0.2337, 0.4019, 0.767], ["O", 0.5677, 0.1148, 0.6952], ["Si", 0.3925, 0.5615, 0.8214], ["Zr", 0.4174, 0.7184, 0.7243], ["O", 0.4016, 0.312, 0.907], ["O", 0.5846, 0.7469, 0.759], ["O", 0.6255, 0.2187, 0.9057], ["Si", 0.7643, 0.7861, 0.8707], ["O", 0.2046, 0.8859, 0.8297], ["O", 0.2731, 0.2161, 0.8336], ["O", 0.9633, 0.9964, 0.7545], ["O", 0.1315, 0.3057, 0.9599], ["Si", 0.5069, 0.6915, 0.9494], ["Zr", 0.6769, 0.1578, 0.9421], ["Zr", 0.7117, 0.4924, 0.8437], ["O", 0.4869, 0.5424, 0.9605], ["Si", 0.1624, 0.5034, 0.664], ["O", 0.7224, 0.6841, 0.6921], ["Zr", 0.4314, 0.4998, 0.8947], ["Zr", 0.2266, 0.8233, 0.7849], ["O", 0.3544, 0.1099, 0.7165], ["O", 0.3957, 0.7059, 0.8154], ["O", 0.1376, 0.0976, 0.9174], ["O", 0.848, 0.8625, 0.8408], ["O", 0.4975, 0.683, 0.9147], ["O", 0.2406, 0.4497, 0.9043], ["O", 0.648, 0.8228, 0.9616]]}, "definitions": "The barrier for holes is the channel's valence edge less the insulator's, and that for electrons is the insulator's conduction edge less the channel's. By our own rule, the glass's valence edge passes over one filled level for every 20 anions, which in oxides usually puts it 0.2 to 0.7 eV under the highest, and with nitrogen can put it further. Its conduction edge passes over up to as many empty levels that are spread over fewer than ten atoms.", "notes_on_the_results": {"known_limit": "Against 12 measured cases on GaN and SiC, ten of this method's conduction edges were within about 0.8 eV, as often high as low. MgO's was about 3 eV too low, and that of an oxide of Al and Ti 1.5 eV too high. So a change in the barrier for electrons between insulators was no better than predicting none. "}, "run_times": ["r²SCAN and HSE06 on the channel's crystal (4 atoms): 11 s on 16 vCPUs (Intel Xeon).", "melt, quench and vibrations of the glass with PET-MAD, 6 runs (105 atoms): 1,181 to 1,304 s each on 4 vCPUs (Intel Xeon).", "r²SCAN relaxation of the glass in the DFT code, 6 runs (105 atoms): 92 to 478 s each on 16 vCPUs (AMD EPYC, Intel Xeon).", "levels of the glass in the DFT code, once with HSE06 and twice with dielectric-dependent PBE0, 6 runs (105 atoms): 206 to 408 s each on 16 vCPUs (AMD EPYC, Intel Xeon).", "melt and quench of the insulator on the channel with PET-MAD, 10 runs (288 atoms): 1,072 to 1,802 s each on 16 vCPUs (AMD EPYC).", "r²SCAN relaxation of the stack in the DFT code, 10 runs (378 atoms): 328 to 845 s each on 16 vCPUs (AMD EPYC, Intel Xeon)."]}